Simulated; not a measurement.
{"formula": "Ba3CrS5", "space_group": "P6_3/mcm", "property": "band gap", "method": {"name": "HSE06, without phonons or spin–orbit coupling", "program": "dft", "known_error": "In our tests HSE06 left no gap in two magnets that are measured to have one of about 1 eV or more."}, "notes": ["The calculation keeps the crystal's symmetry, so it could miss a gap that needs orbitals or charges to order, or atoms to pair.", "The remaining notes are on the crystal's structure and ground state.", "Without a U, r²SCAN can turn an insulating sulfide or selenide with moments into a metal, as r²SCAN did GaV₄S₈ in our tests, though most such metals had no gap in HSE06 either.", "r²SCAN can give a metal moments that are too large, or that the real one lacks, and can choose the wrong order."], "values": {"band_gap_eV": 0.0}, "structure": {"cell": {"a": 9.224, "c": 6.1}, "sites": [["Ba", "6g", 0.3813, 0, 0.25], ["Cr", "2b", 0, 0, 0], ["S", "4d", "1/3", "2/3", 0], ["S", "6g", 0.7898, 0, 0.25]], "relaxed_in": "r²SCAN", "starting_structure": "a measured one from the Crystallography Open Database"}, "ground_state": {"method": "r²SCAN", "program": "dft", "energy_above_hull_meV_per_atom": 73, "band_gap_eV": 0.0, "magnetic_order": "ferrimagnetic", "kind_of_order_is_decided_in_this_method": false}, "notes_on_the_results": {"notes": ["Neither spin has a gap at the Fermi level in HSE06.", "The remaining notes are on the crystal's structure and ground state.", "The crystal's relaxation began in space group P6_3cm with 18 atoms in the primitive cell, and ended within 0.03 Å of the higher symmetry of space group P6_3/mcm."]}, "run_times": {"this_property": ["HSE06 single point with band energies (18 atoms, 45 k-points, bands at 5 k-points, spin-polarised): 10 min on 16 vCPUs (AMD EPYC).", "HSE06 single point with band energies (18 atoms, 45 k-points, bands at 5 k-points, spin-polarised): 4.5 min on 32 vCPUs (AMD EPYC).", "PBEsol+U single point, 6 runs (18 atoms, 12 k-points, spin-polarised): 14 to 29 s each on 4 vCPUs (AMD EPYC), summing to 2.3 min.", "PBEsol+U search for the lowest filling of the orbitals (18 atoms, 12 k-points, spin-polarised, light settings): 33 s on 4 vCPUs (AMD EPYC).", "Together these used 5.4 vCPU-hours."]}}